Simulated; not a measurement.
{"formula": "MnNiIr6", "space_group": "P4/mmm", "property": "orbital make-up of the electronic states", "method": {"name": "r²SCAN, with Löwdin's projections of the states", "program": "our DFT code", "known_error": "In our tests on 61 crystals, our DFT code and VASP agreed within 0.05 eV on a centre and 1 point on a share nine times in ten, but another choice of orbitals often changes a share by 10 to 60% of itself, and typically moves a centre by 0.1 eV, or by 0.3 for an early metal's d and 0.7 for a metal's p."}, "notes": ["Our DFT code projects the states on free atoms' orbitals, made orthogonal by Löwdin's method, and our own script averages over energy, so counts and shares are approximate.", "A shell's centre is the mean energy of the middle 80% of its filled states, over all its element's atoms, and its marks are the means around their 10% and 90% points. Its count includes its share of the bonds, so a formally empty shell has one too.", "Energies are from the Fermi level, and states are counted down to −12 eV. A shell may have gaps between its marks, so its centre is a mean and needn't be a level. Weight in a distant band can pull a mark far out, and the centre too.", "Densities of states are of both spins, and are converged to about 5%, except beside narrow peaks and in dips. Those at the Fermi level are averaged over about 0.1 eV, so beside a steep edge they take in its tail.", "The rest of the states lies in shells that aren't named, such as most elements' outer s, or in no orbital, as between the atoms. Most metals' empty p shells aren't projected on, so their neighbours' counts and shares take in part of that weight.", "These states are calculated without spin–orbit coupling, which would split Ir 5d.", "The remaining notes are on the crystal's structure and ground state.", "r²SCAN can give a metal moments that are too large, or that the real one lacks, and can choose the wrong order."], "structure": {"cell": {"a": 5.38, "c": 3.788}, "sites": [["Mn", "1a", 0, 0, 0], ["Ni", "1c", 0.5, 0.5, 0], ["Ir", "2f", 0, 0.5, 0], ["Ir", "4k", 0.2521, 0.2521, 0.5]], "relaxed_in": "r²SCAN", "starting_structure": "a calculated one from the Alexandria database"}, "values": {"filled_shells": {"Mn 3d": {"electrons_per_atom": 5.6, "centre_eV": -3.13, "lower_mark_eV": -5.7, "upper_mark_eV": -1.1}, "Ni 3d": {"electrons_per_atom": 8.7, "centre_eV": -2.61, "lower_mark_eV": -4.9, "upper_mark_eV": -1.0}, "Ir 5d": {"electrons_per_atom": 7.9, "centre_eV": -3.7, "lower_mark_eV": -6.5, "upper_mark_eV": -0.8}}, "states_at_the_fermi_level_per_eV_per_atom": 0.87, "mean_states_per_eV_per_atom_in_ranges_from_the_fermi_level": {"−1.5 to 0 eV": 1.04, "−0.3 to 0 eV": 0.83, "0 to 0.3 eV": 1.02, "0 to 1.5 eV": 0.82}, "shares_at_the_fermi_level_percent": {"Ir 5d": 76, "Ni 3d": 9, "Mn 3d": 8, "the rest": 7}, "states_at_the_fermi_level_per_eV_per_atom_of_its_element": {"Mn 3d": 0.57, "Ni 3d": 0.61, "Ir 5d": 0.88}}, "ground_state": {"method": "r²SCAN", "program": "our DFT code", "energy_above_hull_meV_per_atom": 62, "magnetic_order": "ferrimagnetic"}, "notes_on_the_results": {"notes": ["Within 1.5 eV of the Fermi level the density of states, per eV and atom and averaged over about 0.1 eV, is highest (1.30) at +0.40 eV. Within 1.5 eV of the Fermi level it is lowest (0.58) at +1.40 eV."]}, "run_times": {"this_property": ["Our DFT code, r²SCAN single point with density of states (8 atoms, 441 k-points, 2,448-point k-mesh for the density of states, spin-polarised): 24 s on 16 vCPUs (AMD EPYC)."]}}